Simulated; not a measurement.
{"formula": "InGa8Al2", "space_group": "C2/m", "property": "orbital make-up of the electronic states", "method": {"name": "r²SCAN, with Löwdin's projections of the states", "program": "our DFT code", "known_error": "In our tests on 61 crystals, our DFT code and VASP agreed within 0.05 eV on a centre and 1 point on a share nine times in ten, but another choice of orbitals often changes a share by 10 to 60% of itself, and typically moves a centre by 0.1 eV, or by 0.3 for an early metal's d and 0.7 for a metal's p."}, "notes": ["Our DFT code projects the states on free atoms' orbitals, made orthogonal by Löwdin's method, and our own script averages over energy, so counts and shares are approximate.", "A shell's centre is the mean energy of the middle 80% of its filled states, over all its element's atoms, and its marks are the means around their 10% and 90% points. Its count includes its share of the bonds, so a formally empty shell has one too.", "Energies are from the Fermi level, and states are counted down to −17 eV. A shell may have gaps between its marks, so its centre is a mean and needn't be a level. Weight in a distant band can pull a mark far out, and the centre too.", "Densities of states are of both spins, and are converged to about 5%, except beside narrow peaks and in dips. Those at the Fermi level are averaged over about 0.1 eV, so beside a steep edge they take in its tail.", "The rest of the states lies in shells that aren't named, such as most elements' outer s, or in no orbital, as between the atoms.", "These states are calculated without spin–orbit coupling, which would split In 5p."], "structure": {"cell": {"a": 9.052, "b": 9.438, "c": 5.759, "beta": 118.47}, "sites": [["In", "2a", 0, 0, 0], ["Ga", "4g", 0, 0.2964, 0], ["Ga", "4i", 0.3165, 0, 0.0509], ["Ga", "8j", 0.189, 0.1354, 0.5606], ["Al", "4h", 0, 0.3546, 0.5]], "relaxed_in": "r²SCAN", "starting_structure": "a calculated one from the Alexandria database"}, "values": {"filled_shells": {"In 5s": {"electrons_per_atom": 1.0, "centre_eV": -5.43, "lower_mark_eV": -9.2, "upper_mark_eV": -1.7}, "In 5p": {"electrons_per_atom": 1.9, "centre_eV": -3.54, "lower_mark_eV": -8.8, "upper_mark_eV": -0.7}, "Ga 4s": {"electrons_per_atom": 1.1, "centre_eV": -5.88, "lower_mark_eV": -10.0, "upper_mark_eV": -1.4}, "Ga 4p": {"electrons_per_atom": 1.9, "centre_eV": -3.91, "lower_mark_eV": -8.8, "upper_mark_eV": -0.7}, "Al 3p": {"electrons_per_atom": 1.9, "centre_eV": -4.23, "lower_mark_eV": -9.1, "upper_mark_eV": -0.8}}, "states_at_the_fermi_level_per_eV_per_atom": 0.33, "mean_states_per_eV_per_atom_in_ranges_from_the_fermi_level": {"−1.5 to 0 eV": 0.36, "−0.3 to 0 eV": 0.32, "0 to 0.3 eV": 0.35, "0 to 1.5 eV": 0.38}, "shares_at_the_fermi_level_percent": {"Ga 4p": 53, "Ga 4s": 20, "Al 3p": 12, "In 5p": 6, "In 5s": 2, "the rest": 7}, "states_at_the_fermi_level_per_eV_per_atom_of_its_element": {"In 5s": 0.078, "In 5p": 0.21, "Ga 4s": 0.091, "Ga 4p": 0.25, "Al 3p": 0.22}}, "ground_state": {"method": "r²SCAN", "program": "our DFT code", "energy_above_hull_meV_per_atom": 109, "magnetic_order": "none"}, "notes_on_the_results": {"notes": ["Within 1.5 eV of the Fermi level the density of states, per eV and atom and averaged over about 0.1 eV, is highest (0.44) at the lower end of that range. Within 1.5 eV of the Fermi level it is lowest (0.31) at −0.15 eV."]}, "run_times": {"this_property": ["Our DFT code, r²SCAN single point with density of states (11 atoms, 252 k-points, 1,573-point k-mesh for the density of states): 40 s on 16 vCPUs (AMD EPYC)."]}}